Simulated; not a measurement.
{"material": "amorphous Dy₁O₁.₀₉N₀.₂₇ on GaN", "family": "amorphous insulators on GaN and silicon carbide", "design": {"channel": "GaN", "host": "Dy", "guest": null, "share": 0.2, "nitrogen": 0.2}, "what": "one periodic stack of partly crystallised Dy₁O₁.₀₉N₀.₂₇ and GaN(0001), with two interfaces", "formula": "Dy44Ga120H18N134O54", "method": "Quenched from the melt with the learned potential PET-MAD, and partly relaxed in r²SCAN (our DFT code) with the channel's inner planes held. The barriers use this stack's line-up, HSE06 edges for the channel, and dielectric-dependent PBE0 edges for the vibrating glass. The channel is two mirrored halves, whose backs are capped with hydrogen and face each other across a gap.", "check_against_measurements": {"summary": "Barriers for holes were compared with 18 photoemission values from three groups, mostly of simple oxides on GaN. A change of insulator within one group's values was 0.63 eV off, against 1.03 eV for predicting no change, but among the metal oxides alone it was hardly better than predicting no change. Barriers for electrons failed the same check (1.6 eV off, no better than no change), and oxynitrides, the interface's own dipole and the other properties are unchecked.", "properties": {"barrier for holes": {"bar": "missed, with an error in a change of 0.63 eV, where 0.5 was allowed and predicting no change gives 1.03", "least_change_taken_as_resolved": "0.65 eV"}}, "failed": {"barrier for electrons": "an error in a change of 1.63 eV, against a bar of 0.50 and 1.60 for predicting no change"}}, "known_limit": "Against 12 measured cases on GaN and SiC, ten of this method's conduction edges were within about 0.8 eV, as often high as low. MgO's was about 3 eV too low, and that of an oxide of Al and Ti 1.5 eV too high. So a change in the barrier for electrons between insulators was no better than predicting none. Where our DFT code holds a lanthanide's 4f shell in the core, it uses pslibrary's PAW files with an added f projector. That projector was set by agreement with VASP, so a repeat in VASP isn't wholly independent.", "caveats": ["The learned potential treated Dy as Y. DFT has Dy with its 4f shell in the core, so the edges leave out any 4f levels.", "By our own rule, a cell is partly crystallised if its cations' strongest Bragg peak is over half a perfect crystal's. Glassy ones have 0.15 to 0.4 of it, and some lie between.", "The hybrid's gaps of these glasses can miss those of real films by about 2 eV either way. Silica's is 9.9 eV against a measured 8.9 (Afanas'ev and Stesmans, 2000), and MgO's barriers on GaN are 2.3 eV for holes and 0.1 for electrons, against a measured 1.2 and 2.8 (Supardan and colleagues, 2019)."], "quench_ps": 13.8, "partly_crystallised": true, "strongest_bragg_peak_of_the_cations": 0.62, "barriers_ev": {"electrons": 0.668, "holes": -0.096}, "r2scan_gap_at_one_k_point_ev": 1.642, "largest_force_left_ev_angstrom": 0.237, "structure_from_learned_potential": {"lattice_angstrom": [[9.567, 5.524, 0.0], [-9.567, 5.524, 0.0], [0.0, 0.0, 47.695]], "sites_fractional": [["Ga", 0.0014, 0.5164, 0.5894], ["Ga", 0.1672, 0.8358, 0.5811], ["Ga", 0.0117, 0.0004, 0.5894], ["Ga", 0.1456, 0.3249, 0.5904], ["Ga", 0.3347, 0.6596, 0.5876], ["Ga", 0.3406, 0.1766, 0.5907], ["Ga", 0.4963, 0.4991, 0.589], ["Ga", 0.6701, 0.8496, 0.5914], ["Ga", 0.4862, 0.9873, 0.5873], ["Ga", 0.6749, 0.3252, 0.5896], ["Ga", 0.821, 0.6618, 0.5899], ["Ga", 0.8392, 0.171, 0.5856], ["N", 0.1719, 0.671, 0.5743], ["N", 0.3303, 0.0067, 0.5741], ["N", 0.171, 0.1701, 0.5759], ["N", 0.3238, 0.4873, 0.5751], ["N", 0.4978, 0.8285, 0.5743], ["N", 0.5091, 0.3362, 0.5761], ["N", 0.6612, 0.6737, 0.5763], ["N", 0.8455, 0.0057, 0.5753], ["N", 0.6618, 0.1534, 0.5745], ["N", 0.83, 0.5019, 0.5751], ["N", 0.9944, 0.8269, 0.5754], ["N", 0.9942, 0.3453, 0.5735], ["Ga", 0.1671, 0.665, 0.5329], ["Ga", 0.3348, 0.0031, 0.5329], ["Ga", 0.1679, 0.1678, 0.5347], ["Ga", 0.3321, 0.4973, 0.5343], ["Ga", 0.5005, 0.8324, 0.5338], ["Ga", 0.5016, 0.3341, 0.5348], ["Ga", 0.6653, 0.6678, 0.5349], ["Ga", 0.8344, 0.9999, 0.534], ["Ga", 0.6662, 0.1656, 0.5335], ["Ga", 0.8328, 0.5001, 0.5343], ["Ga", 0.9969, 0.8323, 0.5334], ["Ga", 0.0002, 0.3353, 0.5332], ["N", 0.0, 0.5, 0.5204], ["N", 0.1667, 0.8333, 0.5204], ["N", 0.0, 0.0, 0.5204], ["N", 0.1667, 0.3333, 0.5204], ["N", 0.3333, 0.6667, 0.5204], ["N", 0.3333, 0.1667, 0.5204], ["N", 0.5, 0.5, 0.5204], ["N", 0.6667, 0.8333, 0.5204], ["N", 0.5, 0.0, 0.5204], ["N", 0.6667, 0.3333, 0.5204], ["N", 0.8333, 0.6667, 0.5204], ["N", 0.8333, 0.1667, 0.5204], ["Ga", 0.0, 0.5, 0.4794], ["Ga", 0.1667, 0.8333, 0.4794], ["Ga", 0.0, 0.0, 0.4794], ["Ga", 0.1667, 0.3333, 0.4794], ["Ga", 0.3333, 0.6667, 0.4794], ["Ga", 0.3333, 0.1667, 0.4794], ["Ga", 0.5, 0.5, 0.4794], ["Ga", 0.6667, 0.8333, 0.4794], ["Ga", 0.5, 0.0, 0.4794], ["Ga", 0.6667, 0.3333, 0.4794], ["Ga", 0.8333, 0.6667, 0.4794], ["Ga", 0.8333, 0.1667, 0.4794], ["N", 0.1667, 0.6667, 0.4659], ["N", 0.3333, 1.0, 0.4659], ["N", 0.1667, 0.1667, 0.4659], ["N", 0.3333, 0.5, 0.4659], ["N", 0.5, 0.8333, 0.4659], ["N", 0.5, 0.3333, 0.4659], ["N", 0.6667, 0.6667, 0.4659], ["N", 0.8333, 1.0, 0.4659], ["N", 0.6667, 0.1667, 0.4659], ["N", 0.8333, 0.5, 0.4659], ["N", 0.0, 0.8333, 0.4659], ["N", 1.0, 0.3333, 0.4659], ["Ga", 0.1667, 0.6667, 0.4249], ["Ga", 0.3333, 1.0, 0.4249], ["Ga", 0.1667, 0.1667, 0.4249], ["Ga", 0.3333, 0.5, 0.4249], ["Ga", 0.5, 0.8333, 0.4249], ["Ga", 0.5, 0.3333, 0.4249], ["Ga", 0.6667, 0.6667, 0.4249], ["Ga", 0.8333, 1.0, 0.4249], ["Ga", 0.6667, 0.1667, 0.4249], ["Ga", 0.8333, 0.5, 0.4249], ["Ga", 0.0, 0.8333, 0.4249], ["Ga", 1.0, 0.3333, 0.4249], ["N", 0.0, 0.5, 0.4115], ["N", 0.1667, 0.8333, 0.4115], ["N", 0.0, 0.0, 0.4115], ["N", 0.1667, 0.3333, 0.4115], ["N", 0.3333, 0.6667, 0.4115], ["N", 0.3333, 0.1667, 0.4115], ["N", 0.5, 0.5, 0.4115], ["N", 0.6667, 0.8333, 0.4115], ["N", 0.5, 0.0, 0.4115], ["N", 0.6667, 0.3333, 0.4115], ["N", 0.8333, 0.6667, 0.4115], ["N", 0.8333, 0.1667, 0.4115], ["Ga", 0.0, 0.5, 0.3705], ["Ga", 0.1667, 0.8333, 0.3705], ["Ga", 0.0, 0.0, 0.3705], ["Ga", 0.1667, 0.3333, 0.3705], ["Ga", 0.3333, 0.6667, 0.3705], ["Ga", 0.3333, 0.1667, 0.3705], ["Ga", 0.5, 0.5, 0.3705], ["Ga", 0.6667, 0.8333, 0.3705], ["Ga", 0.5, 0.0, 0.3705], ["Ga", 0.6667, 0.3333, 0.3705], ["Ga", 0.8333, 0.6667, 0.3705], ["Ga", 0.8333, 0.1667, 0.3705], ["N", 0.1667, 0.6667, 0.357], ["N", 0.3333, 1.0, 0.357], ["N", 0.1667, 0.1667, 0.357], ["N", 0.3333, 0.5, 0.357], ["N", 0.5, 0.8333, 0.357], ["N", 0.5, 0.3333, 0.357], ["N", 0.6667, 0.6667, 0.357], ["N", 0.8333, 1.0, 0.357], ["N", 0.6667, 0.1667, 0.357], ["N", 0.8333, 0.5, 0.357], ["N", 0.0, 0.8333, 0.357], ["N", 1.0, 0.3333, 0.357], ["H", 0.3333, 1.0, 0.3356], ["H", 0.1667, 0.1667, 0.3356], ["H", 0.3333, 0.5, 0.3356], ["H", 0.5, 0.8333, 0.3356], ["H", 0.6667, 0.6667, 0.3356], ["H", 0.6667, 0.1667, 0.3356], ["H", 0.8333, 0.5, 0.3356], ["H", 0.0, 0.8333, 0.3356], ["H", 1.0, 0.3333, 0.3356], ["Ga", 0.0095, 0.5226, 0.9993], ["Ga", 0.153, 0.808, 0.9992], ["Ga", 0.0132, 0.9981, 0.998], ["Ga", 0.1607, 0.3323, 0.9974], ["Ga", 0.3443, 0.6648, 0.0014], ["Ga", 0.3375, 0.1779, 0.9985], ["Ga", 0.5268, 0.5096, 0.9965], ["Ga", 0.6748, 0.8471, 0.001], ["Ga", 0.489, 0.9965, 0.0012], ["Ga", 0.6786, 0.3309, 0.9994], ["Ga", 0.8132, 0.6581, 0.998], ["Ga", 0.8354, 0.1695, 0.0092], ["N", 0.1806, 0.666, 0.0164], ["N", 0.3186, 0.9964, 0.0118], ["N", 0.1676, 0.1703, 0.0123], ["N", 0.3402, 0.4912, 0.0108], ["N", 0.5043, 0.8384, 0.0141], ["N", 0.5119, 0.3358, 0.0124], ["N", 0.666, 0.6796, 0.0155], ["N", 0.8489, 0.0076, 0.014], ["N", 0.6622, 0.1595, 0.015], ["N", 0.8351, 0.5033, 0.0133], ["N", 0.9919, 0.8228, 0.0119], ["N", 0.0005, 0.3449, 0.0129], ["Ga", 0.1686, 0.6672, 0.0558], ["Ga", 0.3299, 0.9993, 0.0536], ["Ga", 0.1667, 0.1671, 0.0536], ["Ga", 0.3352, 0.4982, 0.053], ["Ga", 0.5004, 0.8336, 0.0547], ["Ga", 0.5015, 0.3343, 0.0536], ["Ga", 0.6663, 0.6673, 0.0551], ["Ga", 0.8352, 0.998, 0.0554], ["Ga", 0.6638, 0.1661, 0.0559], ["Ga", 0.8336, 0.5008, 0.0542], ["Ga", 0.9984, 0.8313, 0.0535], ["Ga", 0.0036, 0.3382, 0.0549], ["N", 0.0, 0.5, 0.0679], ["N", 0.1667, 0.8333, 0.0679], ["N", 0.0, 0.0, 0.0679], ["N", 0.1667, 0.3333, 0.0679], ["N", 0.3333, 0.6667, 0.0679], ["N", 0.3333, 0.1667, 0.0679], ["N", 0.5, 0.5, 0.0679], ["N", 0.6667, 0.8333, 0.0679], ["N", 0.5, 0.0, 0.0679], ["N", 0.6667, 0.3333, 0.0679], ["N", 0.8333, 0.6667, 0.0679], ["N", 0.8333, 0.1667, 0.0679], ["Ga", 0.0, 0.5, 0.1089], ["Ga", 0.1667, 0.8333, 0.1089], ["Ga", 0.0, 0.0, 0.1089], ["Ga", 0.1667, 0.3333, 0.1089], ["Ga", 0.3333, 0.6667, 0.1089], ["Ga", 0.3333, 0.1667, 0.1089], ["Ga", 0.5, 0.5, 0.1089], ["Ga", 0.6667, 0.8333, 0.1089], ["Ga", 0.5, 0.0, 0.1089], ["Ga", 0.6667, 0.3333, 0.1089], ["Ga", 0.8333, 0.6667, 0.1089], ["Ga", 0.8333, 0.1667, 0.1089], ["N", 0.1667, 0.6667, 0.1223], ["N", 0.3333, 1.0, 0.1223], ["N", 0.1667, 0.1667, 0.1223], ["N", 0.3333, 0.5, 0.1223], ["N", 0.5, 0.8333, 0.1223], ["N", 0.5, 0.3333, 0.1223], ["N", 0.6667, 0.6667, 0.1223], ["N", 0.8333, 1.0, 0.1223], ["N", 0.6667, 0.1667, 0.1223], ["N", 0.8333, 0.5, 0.1223], ["N", 0.0, 0.8333, 0.1223], ["N", 1.0, 0.3333, 0.1223], ["Ga", 0.1667, 0.6667, 0.1634], ["Ga", 0.3333, 1.0, 0.1634], ["Ga", 0.1667, 0.1667, 0.1634], ["Ga", 0.3333, 0.5, 0.1634], ["Ga", 0.5, 0.8333, 0.1634], ["Ga", 0.5, 0.3333, 0.1634], ["Ga", 0.6667, 0.6667, 0.1634], ["Ga", 0.8333, 1.0, 0.1634], ["Ga", 0.6667, 0.1667, 0.1634], ["Ga", 0.8333, 0.5, 0.1634], ["Ga", 0.0, 0.8333, 0.1634], ["Ga", 1.0, 0.3333, 0.1634], ["N", 0.0, 0.5, 0.1768], ["N", 0.1667, 0.8333, 0.1768], ["N", 0.0, 0.0, 0.1768], ["N", 0.1667, 0.3333, 0.1768], ["N", 0.3333, 0.6667, 0.1768], ["N", 0.3333, 0.1667, 0.1768], ["N", 0.5, 0.5, 0.1768], ["N", 0.6667, 0.8333, 0.1768], ["N", 0.5, 0.0, 0.1768], ["N", 0.6667, 0.3333, 0.1768], ["N", 0.8333, 0.6667, 0.1768], ["N", 0.8333, 0.1667, 0.1768], ["Ga", 0.0, 0.5, 0.2178], ["Ga", 0.1667, 0.8333, 0.2178], ["Ga", 0.0, 0.0, 0.2178], ["Ga", 0.1667, 0.3333, 0.2178], ["Ga", 0.3333, 0.6667, 0.2178], ["Ga", 0.3333, 0.1667, 0.2178], ["Ga", 0.5, 0.5, 0.2178], ["Ga", 0.6667, 0.8333, 0.2178], ["Ga", 0.5, 0.0, 0.2178], ["Ga", 0.6667, 0.3333, 0.2178], ["Ga", 0.8333, 0.6667, 0.2178], ["Ga", 0.8333, 0.1667, 0.2178], ["N", 0.1667, 0.6667, 0.2312], ["N", 0.3333, 1.0, 0.2312], ["N", 0.1667, 0.1667, 0.2312], ["N", 0.3333, 0.5, 0.2312], ["N", 0.5, 0.8333, 0.2312], ["N", 0.5, 0.3333, 0.2312], ["N", 0.6667, 0.6667, 0.2312], ["N", 0.8333, 1.0, 0.2312], ["N", 0.6667, 0.1667, 0.2312], ["N", 0.8333, 0.5, 0.2312], ["N", 0.0, 0.8333, 0.2312], ["N", 1.0, 0.3333, 0.2312], ["H", 0.3333, 1.0, 0.2526], ["H", 0.1667, 0.1667, 0.2526], ["H", 0.3333, 0.5, 0.2526], ["H", 0.5, 0.8333, 0.2526], ["H", 0.6667, 0.6667, 0.2526], ["H", 0.6667, 0.1667, 0.2526], ["H", 0.8333, 0.5, 0.2526], ["H", 0.0, 0.8333, 0.2526], ["H", 1.0, 0.3333, 0.2526], ["O", 0.7423, 0.657, 0.8142], ["N", 0.9432, 0.4052, 0.9174], ["Dy", 0.6913, 0.3926, 0.718], ["Dy", 0.6019, 0.0645, 0.649], ["O", 0.0123, 0.5708, 0.6275], ["Dy", 0.4855, 0.1669, 0.7846], ["O", 0.6275, 0.7551, 0.9123], ["Dy", 0.4489, 0.0602, 0.7148], ["O", 0.4741, 0.9595, 0.8009], ["O", 0.3109, 0.4504, 0.9197], ["Dy", 0.9116, 0.0535, 0.6483], ["Dy", 0.8376, 0.2105, 0.7629], ["N", 0.2831, 0.4342, 0.7395], ["O", 0.4123, 0.6444, 0.7835], ["O", 0.8144, 0.9294, 0.8504], ["N", 0.0643, 0.6534, 0.9655], ["O", 0.2326, 0.7126, 0.7376], ["N", 0.7043, 0.2903, 0.6277], ["O", 0.5446, 0.2144, 0.6823], ["Dy", 0.3826, 0.6397, 0.713], ["O", 0.8055, 0.1481, 0.672], ["N", 0.5115, 0.5197, 0.8704], ["O", 0.1957, 0.2271, 0.8828], ["O", 0.6975, 0.5618, 0.684], ["N", 0.6798, 0.5786, 0.9645], ["Dy", 0.4793, 0.4874, 0.767], ["O", 0.607, 0.7775, 0.731], ["Dy", 0.5577, 0.8692, 0.7702], ["Dy", 0.2479, 0.8379, 0.8122], ["Dy", 0.9763, 0.1325, 0.8661], ["O", 0.1301, 0.3651, 0.8413], ["O", 0.295, 0.7641, 0.9146], ["O", 0.9335, 0.1211, 0.7315], ["Dy", 0.6278, 0.7562, 0.8662], ["O", 0.8042, 0.4534, 0.8482], ["O", 0.8143, 0.8716, 0.6821], ["O", 0.2244, 0.0413, 0.7146], ["Dy", 0.2725, 0.4375, 0.651], ["Dy", 0.0393, 0.5525, 0.7127], ["Dy", 0.5099, 0.8494, 0.9398], ["O", 0.9766, 0.7124, 0.713], ["Dy", 0.7309, 0.9969, 0.7084], ["Dy", 0.853, 0.5961, 0.7819], ["O", 0.2627, 0.9851, 0.7797], ["Dy", 0.417, 0.9452, 0.8824], ["Dy", 0.1715, 0.5363, 0.9376], ["O", 0.1904, 0.5574, 0.6811], ["N", 0.622, 0.0581, 0.7412], ["Dy", 0.149, 0.8441, 0.9311], ["Dy", 0.6066, 0.4473, 0.8372], ["Dy", 0.7299, 0.2993, 0.8816], ["Dy", 0.1818, 0.1894, 0.9306], ["Dy", 0.194, 0.5476, 0.7717], ["Dy", 0.5012, 0.1767, 0.9371], ["Dy", 0.5407, 0.5224, 0.9217], ["Dy", 0.2167, 0.0572, 0.6592], ["Dy", 0.9304, 0.6708, 0.6612], ["O", 0.7297, 0.3028, 0.9634], ["Dy", 0.2931, 0.7616, 0.6532], ["N", 0.0513, 0.2802, 0.6266], ["Dy", 0.6391, 0.7051, 0.6521], ["O", 0.3169, 0.6231, 0.6252], ["O", 0.8836, 0.4158, 0.7434], ["O", 0.3601, 0.2368, 0.9608], ["Dy", 0.5816, 0.3724, 0.649], ["O", 0.0465, 0.9851, 0.9592], ["O", 0.3719, 0.1952, 0.6297], ["O", 0.1515, 0.8358, 0.6629], ["N", 0.2984, 0.055, 0.9099], ["Dy", 0.7788, 0.7231, 0.721], ["O", 0.0789, 0.0766, 0.8276], ["Dy", 0.1885, 0.2717, 0.8069], ["O", 0.9373, 0.8147, 0.7672], ["O", 0.4745, 0.9058, 0.6841], ["O", 0.2427, 0.9071, 0.8533], ["O", 0.0425, 0.329, 0.787], ["O", 0.1715, 0.2203, 0.676], ["O", 0.9384, 0.0816, 0.9139], ["O", 0.9291, 0.7395, 0.92], ["O", 0.4623, 0.9917, 0.9631], ["O", 0.4856, 0.4908, 0.6284], ["O", 0.7548, 0.9877, 0.7934], ["O", 0.8391, 0.2128, 0.8551], ["Dy", 0.8409, 0.8669, 0.9343], ["O", 0.0461, 0.9869, 0.6279], ["Dy", 0.8399, 0.5211, 0.9392], ["Dy", 0.6543, 0.06, 0.8302], ["N", 0.693, 0.9148, 0.6293], ["O", 0.367, 0.665, 0.9632], ["O", 0.8764, 0.465, 0.682], ["O", 0.5157, 0.8599, 0.8562], ["O", 0.6242, 0.0847, 0.9135], ["Dy", 0.8547, 0.2083, 0.9382], ["Dy", 0.1313, 0.8654, 0.7441], ["Dy", 0.3013, 0.1214, 0.8626], ["O", 0.7351, 0.2565, 0.7996], ["O", 0.6354, 0.3879, 0.914], ["O", 0.7067, 0.9105, 0.9636], ["O", 0.4515, 0.5908, 0.6768], ["N", 0.4232, 0.3312, 0.8044], ["N", 0.5264, 0.1643, 0.8568], ["Dy", 0.1572, 0.2126, 0.7204], ["O", 0.5006, 0.2443, 0.7427], ["Dy", 0.9159, 0.3625, 0.6476], ["O", 0.7848, 0.649, 0.6284], ["Dy", 0.8776, 0.8955, 0.8082], ["Dy", 0.9479, 0.4034, 0.8248], ["Dy", 0.2894, 0.4475, 0.8744], ["N", 0.0686, 0.6192, 0.7992], ["N", 0.6881, 0.5413, 0.7491], ["O", 0.092, 0.3086, 0.9599], ["O", 0.4174, 0.9386, 0.624]]}, "structure_after_r2scan": {"lattice_angstrom": [[9.567, 5.524, 0.0], [-9.567, 5.524, 0.0], [0.0, 0.0, 47.695]], "sites_fractional": [["Ga", 0.9974, 0.5141, 0.5884], ["Ga", 0.1649, 0.8324, 0.582], ["Ga", 0.0089, 0.9961, 0.5898], ["Ga", 0.144, 0.3226, 0.5899], ["Ga", 0.3302, 0.6562, 0.5874], ["Ga", 0.34, 0.175, 0.5909], ["Ga", 0.4936, 0.4977, 0.5904], ["Ga", 0.6688, 0.8483, 0.5918], ["Ga", 0.4839, 0.9836, 0.5878], ["Ga", 0.6722, 0.3231, 0.5896], ["Ga", 0.817, 0.6576, 0.5903], ["Ga", 0.8383, 0.1696, 0.5868], ["N", 0.1692, 0.6688, 0.5738], ["N", 0.3285, 0.0039, 0.5745], ["N", 0.1688, 0.166, 0.5761], ["N", 0.323, 0.4851, 0.5751], ["N", 0.4953, 0.8256, 0.5745], ["N", 0.5071, 0.3361, 0.5764], ["N", 0.6585, 0.6711, 0.5766], ["N", 0.8444, 0.0041, 0.5756], ["N", 0.6597, 0.1504, 0.5748], ["N", 0.8262, 0.4996, 0.5746], ["N", 0.9917, 0.8232, 0.5756], ["N", 0.9921, 0.3433, 0.5734], ["Ga", 0.167, 0.6653, 0.5329], ["Ga", 0.3344, 0.0027, 0.5333], ["Ga", 0.1676, 0.1672, 0.5349], ["Ga", 0.3323, 0.4969, 0.5344], ["Ga", 0.5003, 0.8322, 0.5341], ["Ga", 0.5016, 0.3345, 0.535], ["Ga", 0.6647, 0.6674, 0.5353], ["Ga", 0.8346, 0.0001, 0.5344], ["Ga", 0.6659, 0.1648, 0.5339], ["Ga", 0.8321, 0.5, 0.5342], ["Ga", 0.9966, 0.8317, 0.5337], ["Ga", 0.9995, 0.335, 0.5333], ["N", 0.0, 0.5, 0.5204], ["N", 0.1667, 0.8333, 0.5204], ["N", 0.0, 0.0, 0.5204], ["N", 0.1667, 0.3333, 0.5204], ["N", 0.3333, 0.6667, 0.5204], ["N", 0.3333, 0.1667, 0.5204], ["N", 0.5, 0.5, 0.5204], ["N", 0.6667, 0.8333, 0.5204], ["N", 0.5, 0.0, 0.5204], ["N", 0.6667, 0.3333, 0.5204], ["N", 0.8333, 0.6667, 0.5204], ["N", 0.8333, 0.1667, 0.5204], ["Ga", 0.0, 0.5, 0.4794], ["Ga", 0.1667, 0.8333, 0.4794], ["Ga", 0.0, 0.0, 0.4794], ["Ga", 0.1667, 0.3333, 0.4794], ["Ga", 0.3333, 0.6667, 0.4794], ["Ga", 0.3333, 0.1667, 0.4794], ["Ga", 0.5, 0.5, 0.4794], ["Ga", 0.6667, 0.8333, 0.4794], ["Ga", 0.5, 0.0, 0.4794], ["Ga", 0.6667, 0.3333, 0.4794], ["Ga", 0.8333, 0.6667, 0.4794], ["Ga", 0.8333, 0.1667, 0.4794], ["N", 0.1667, 0.6667, 0.4659], ["N", 0.3333, 1.0, 0.4659], ["N", 0.1667, 0.1667, 0.4659], ["N", 0.3333, 0.5, 0.4659], ["N", 0.5, 0.8333, 0.4659], ["N", 0.5, 0.3333, 0.4659], ["N", 0.6667, 0.6667, 0.4659], ["N", 0.8333, 1.0, 0.4659], ["N", 0.6667, 0.1667, 0.4659], ["N", 0.8333, 0.5, 0.4659], ["N", 0.0, 0.8333, 0.4659], ["N", 1.0, 0.3333, 0.4659], ["Ga", 0.1667, 0.6667, 0.4249], ["Ga", 0.3333, 1.0, 0.4249], ["Ga", 0.1667, 0.1667, 0.4249], ["Ga", 0.3333, 0.5, 0.4249], ["Ga", 0.5, 0.8333, 0.4249], ["Ga", 0.5, 0.3333, 0.4249], ["Ga", 0.6667, 0.6667, 0.4249], ["Ga", 0.8333, 1.0, 0.4249], ["Ga", 0.6667, 0.1667, 0.4249], ["Ga", 0.8333, 0.5, 0.4249], ["Ga", 0.0, 0.8333, 0.4249], ["Ga", 1.0, 0.3333, 0.4249], ["N", 0.0, 0.5, 0.4115], ["N", 0.1667, 0.8333, 0.4115], ["N", 0.0, 0.0, 0.4115], ["N", 0.1667, 0.3333, 0.4115], ["N", 0.3333, 0.6667, 0.4115], ["N", 0.3333, 0.1667, 0.4115], ["N", 0.5, 0.5, 0.4115], ["N", 0.6667, 0.8333, 0.4115], ["N", 0.5, 0.0, 0.4115], ["N", 0.6667, 0.3333, 0.4115], ["N", 0.8333, 0.6667, 0.4115], ["N", 0.8333, 0.1667, 0.4115], ["Ga", 0.0, 0.5, 0.3705], ["Ga", 0.1667, 0.8333, 0.3705], ["Ga", 0.0, 0.0, 0.3705], ["Ga", 0.1667, 0.3333, 0.3705], ["Ga", 0.3333, 0.6667, 0.3705], ["Ga", 0.3333, 0.1667, 0.3705], ["Ga", 0.5, 0.5, 0.3705], ["Ga", 0.6667, 0.8333, 0.3705], ["Ga", 0.5, 0.0, 0.3705], ["Ga", 0.6667, 0.3333, 0.3705], ["Ga", 0.8333, 0.6667, 0.3705], ["Ga", 0.8333, 0.1667, 0.3705], ["N", 0.1667, 0.6667, 0.357], ["N", 0.3333, 1.0, 0.357], ["N", 0.1667, 0.1667, 0.357], ["N", 0.3333, 0.5, 0.357], ["N", 0.5, 0.8333, 0.357], ["N", 0.5, 0.3333, 0.357], ["N", 0.6667, 0.6667, 0.357], ["N", 0.8333, 1.0, 0.357], ["N", 0.6667, 0.1667, 0.357], ["N", 0.8333, 0.5, 0.357], ["N", 0.0, 0.8333, 0.357], ["N", 1.0, 0.3333, 0.357], ["H", 0.3333, 1.0, 0.3356], ["H", 0.1667, 0.1667, 0.3356], ["H", 0.3333, 0.5, 0.3356], ["H", 0.5, 0.8333, 0.3356], ["H", 0.6667, 0.6667, 0.3356], ["H", 0.6667, 0.1667, 0.3356], ["H", 0.8333, 0.5, 0.3356], ["H", 0.0, 0.8333, 0.3356], ["H", 1.0, 0.3333, 0.3356], ["Ga", 0.0108, 0.522, 0.9993], ["Ga", 0.1537, 0.8079, 0.9986], ["Ga", 0.0137, 0.9984, 0.998], ["Ga", 0.1623, 0.3326, 0.9976], ["Ga", 0.3455, 0.666, 0.001], ["Ga", 0.3392, 0.1774, 0.9981], ["Ga", 0.5283, 0.5099, 0.996], ["Ga", 0.6751, 0.8461, 0.0003], ["Ga", 0.491, 0.9959, 0.9999], ["Ga", 0.679, 0.3307, 0.9989], ["Ga", 0.8137, 0.6575, 0.9977], ["Ga", 0.8364, 0.17, 0.0082], ["N", 0.1819, 0.667, 0.0163], ["N", 0.3214, 0.9964, 0.0112], ["N", 0.1696, 0.1705, 0.0122], ["N", 0.3415, 0.4927, 0.0107], ["N", 0.5057, 0.8389, 0.0138], ["N", 0.5128, 0.3361, 0.0122], ["N", 0.6672, 0.6795, 0.0153], ["N", 0.8488, 0.0074, 0.0135], ["N", 0.6628, 0.1592, 0.0145], ["N", 0.8359, 0.5027, 0.0132], ["N", 0.9932, 0.8228, 0.0116], ["N", 0.0019, 0.3444, 0.013], ["Ga", 0.1689, 0.6673, 0.0556], ["Ga", 0.3303, 0.9992, 0.0532], ["Ga", 0.1671, 0.1672, 0.0535], ["Ga", 0.3355, 0.4985, 0.0528], ["Ga", 0.5006, 0.8339, 0.0544], ["Ga", 0.5018, 0.3346, 0.0534], ["Ga", 0.6663, 0.6675, 0.0549], ["Ga", 0.8352, 0.9982, 0.055], ["Ga", 0.6637, 0.1658, 0.0554], ["Ga", 0.8335, 0.5008, 0.0539], ["Ga", 0.9983, 0.8309, 0.0533], ["Ga", 0.0033, 0.338, 0.0548], ["N", 0.0, 0.5, 0.0679], ["N", 0.1667, 0.8333, 0.0679], ["N", 0.0, 0.0, 0.0679], ["N", 0.1667, 0.3333, 0.0679], ["N", 0.3333, 0.6667, 0.0679], ["N", 0.3333, 0.1667, 0.0679], ["N", 0.5, 0.5, 0.0679], ["N", 0.6667, 0.8333, 0.0679], ["N", 0.5, 0.0, 0.0679], ["N", 0.6667, 0.3333, 0.0679], ["N", 0.8333, 0.6667, 0.0679], ["N", 0.8333, 0.1667, 0.0679], ["Ga", 0.0, 0.5, 0.1089], ["Ga", 0.1667, 0.8333, 0.1089], ["Ga", 0.0, 0.0, 0.1089], ["Ga", 0.1667, 0.3333, 0.1089], ["Ga", 0.3333, 0.6667, 0.1089], ["Ga", 0.3333, 0.1667, 0.1089], ["Ga", 0.5, 0.5, 0.1089], ["Ga", 0.6667, 0.8333, 0.1089], ["Ga", 0.5, 0.0, 0.1089], ["Ga", 0.6667, 0.3333, 0.1089], ["Ga", 0.8333, 0.6667, 0.1089], ["Ga", 0.8333, 0.1667, 0.1089], ["N", 0.1667, 0.6667, 0.1223], ["N", 0.3333, 1.0, 0.1223], ["N", 0.1667, 0.1667, 0.1223], ["N", 0.3333, 0.5, 0.1223], ["N", 0.5, 0.8333, 0.1223], ["N", 0.5, 0.3333, 0.1223], ["N", 0.6667, 0.6667, 0.1223], ["N", 0.8333, 1.0, 0.1223], ["N", 0.6667, 0.1667, 0.1223], ["N", 0.8333, 0.5, 0.1223], ["N", 0.0, 0.8333, 0.1223], ["N", 1.0, 0.3333, 0.1223], ["Ga", 0.1667, 0.6667, 0.1634], ["Ga", 0.3333, 1.0, 0.1634], ["Ga", 0.1667, 0.1667, 0.1634], ["Ga", 0.3333, 0.5, 0.1634], ["Ga", 0.5, 0.8333, 0.1634], ["Ga", 0.5, 0.3333, 0.1634], ["Ga", 0.6667, 0.6667, 0.1634], ["Ga", 0.8333, 1.0, 0.1634], ["Ga", 0.6667, 0.1667, 0.1634], ["Ga", 0.8333, 0.5, 0.1634], ["Ga", 0.0, 0.8333, 0.1634], ["Ga", 1.0, 0.3333, 0.1634], ["N", 0.0, 0.5, 0.1768], ["N", 0.1667, 0.8333, 0.1768], ["N", 0.0, 0.0, 0.1768], ["N", 0.1667, 0.3333, 0.1768], ["N", 0.3333, 0.6667, 0.1768], ["N", 0.3333, 0.1667, 0.1768], ["N", 0.5, 0.5, 0.1768], ["N", 0.6667, 0.8333, 0.1768], ["N", 0.5, 0.0, 0.1768], ["N", 0.6667, 0.3333, 0.1768], ["N", 0.8333, 0.6667, 0.1768], ["N", 0.8333, 0.1667, 0.1768], ["Ga", 0.0, 0.5, 0.2178], ["Ga", 0.1667, 0.8333, 0.2178], ["Ga", 0.0, 0.0, 0.2178], ["Ga", 0.1667, 0.3333, 0.2178], ["Ga", 0.3333, 0.6667, 0.2178], ["Ga", 0.3333, 0.1667, 0.2178], ["Ga", 0.5, 0.5, 0.2178], ["Ga", 0.6667, 0.8333, 0.2178], ["Ga", 0.5, 0.0, 0.2178], ["Ga", 0.6667, 0.3333, 0.2178], ["Ga", 0.8333, 0.6667, 0.2178], ["Ga", 0.8333, 0.1667, 0.2178], ["N", 0.1667, 0.6667, 0.2312], ["N", 0.3333, 1.0, 0.2312], ["N", 0.1667, 0.1667, 0.2312], ["N", 0.3333, 0.5, 0.2312], ["N", 0.5, 0.8333, 0.2312], ["N", 0.5, 0.3333, 0.2312], ["N", 0.6667, 0.6667, 0.2312], ["N", 0.8333, 1.0, 0.2312], ["N", 0.6667, 0.1667, 0.2312], ["N", 0.8333, 0.5, 0.2312], ["N", 0.0, 0.8333, 0.2312], ["N", 1.0, 0.3333, 0.2312], ["H", 0.3333, 1.0, 0.2526], ["H", 0.1667, 0.1667, 0.2526], ["H", 0.3333, 0.5, 0.2526], ["H", 0.5, 0.8333, 0.2526], ["H", 0.6667, 0.6667, 0.2526], ["H", 0.6667, 0.1667, 0.2526], ["H", 0.8333, 0.5, 0.2526], ["H", 0.0, 0.8333, 0.2526], ["H", 1.0, 0.3333, 0.2526], ["O", 0.7534, 0.6925, 0.8209], ["N", 0.9433, 0.403, 0.9167], ["Dy", 0.6984, 0.3948, 0.7185], ["Dy", 0.6077, 0.0744, 0.6483], ["O", 0.9995, 0.5705, 0.6255], ["Dy", 0.5016, 0.1447, 0.7837], ["O", 0.64, 0.7513, 0.9097], ["Dy", 0.4432, 0.0642, 0.715], ["O", 0.4867, 0.9482, 0.8034], ["O", 0.3166, 0.4536, 0.9211], ["Dy", 0.9179, 0.055, 0.6499], ["Dy", 0.837, 0.1958, 0.7617], ["N", 0.2794, 0.4045, 0.735], ["O", 0.3812, 0.6439, 0.7754], ["O", 0.8128, 0.9532, 0.8485], ["N", 0.0653, 0.6483, 0.9653], ["O", 0.2172, 0.6899, 0.7321], ["N", 0.7059, 0.2925, 0.6271], ["O", 0.5459, 0.2242, 0.6836], ["Dy", 0.3812, 0.6245, 0.7187], ["O", 0.8079, 0.1508, 0.6716], ["N", 0.5012, 0.5102, 0.8697], ["O", 0.1979, 0.2323, 0.8844], ["O", 0.6693, 0.5586, 0.6872], ["N", 0.6818, 0.5765, 0.9644], ["Dy", 0.4687, 0.4223, 0.761], ["O", 0.6042, 0.7752, 0.7302], ["Dy", 0.5588, 0.8594, 0.7701], ["Dy", 0.258, 0.8204, 0.8106], ["Dy", 0.9802, 0.1434, 0.8677], ["O", 0.1296, 0.3678, 0.8422], ["O", 0.2997, 0.7635, 0.913], ["O", 0.916, 0.0988, 0.7304], ["Dy", 0.6438, 0.7452, 0.8623], ["O", 0.7932, 0.4479, 0.8431], ["O", 0.8053, 0.8679, 0.6823], ["O", 0.218, 0.0276, 0.7152], ["Dy", 0.2596, 0.4272, 0.6512], ["Dy", 0.0291, 0.5449, 0.7077], ["Dy", 0.5109, 0.8447, 0.9377], ["O", 0.9675, 0.7088, 0.7108], ["Dy", 0.7109, 0.9871, 0.7068], ["Dy", 0.8441, 0.6082, 0.7892], ["O", 0.2822, 0.9608, 0.7762], ["Dy", 0.4236, 0.945, 0.88], ["Dy", 0.1711, 0.5301, 0.9383], ["O", 0.1388, 0.5069, 0.6746], ["N", 0.6084, 0.0542, 0.7436], ["Dy", 0.1553, 0.839, 0.9301], ["Dy", 0.5752, 0.4052, 0.8391], ["Dy", 0.7311, 0.3038, 0.8804], ["Dy", 0.1819, 0.1888, 0.9313], ["Dy", 0.1612, 0.527, 0.7679], ["Dy", 0.5005, 0.1745, 0.9352], ["Dy", 0.5445, 0.5236, 0.9205], ["Dy", 0.2197, 0.0467, 0.6579], ["Dy", 0.9401, 0.6811, 0.6584], ["O", 0.7284, 0.3005, 0.9628], ["Dy", 0.3182, 0.7584, 0.6558], ["N", 0.0502, 0.2755, 0.6257], ["Dy", 0.6314, 0.7059, 0.6537], ["O", 0.3013, 0.6121, 0.6243], ["O", 0.8945, 0.3952, 0.7382], ["O", 0.3618, 0.2311, 0.9603], ["Dy", 0.594, 0.3824, 0.6504], ["O", 0.0458, 0.9875, 0.9593], ["O", 0.3734, 0.1939, 0.6296], ["O", 0.1649, 0.8258, 0.6631], ["N", 0.2929, 0.0484, 0.9097], ["Dy", 0.7744, 0.7194, 0.721], ["O", 0.0908, 0.0846, 0.8306], ["Dy", 0.1949, 0.278, 0.8087], ["O", 0.9482, 0.8174, 0.7707], ["O", 0.4933, 0.934, 0.6848], ["O", 0.252, 0.9006, 0.8508], ["O", 0.0383, 0.3142, 0.7871], ["O", 0.1496, 0.1905, 0.6743], ["O", 0.9378, 0.081, 0.914], ["O", 0.9348, 0.7387, 0.9197], ["O", 0.467, 0.9901, 0.9615], ["O", 0.4808, 0.4902, 0.6302], ["O", 0.7615, 0.9833, 0.7916], ["O", 0.8403, 0.2184, 0.8554], ["Dy", 0.8451, 0.8673, 0.9336], ["O", 0.0417, 0.9716, 0.6283], ["Dy", 0.8418, 0.5204, 0.9391], ["Dy", 0.6766, 0.043, 0.8299], ["N", 0.693, 0.9137, 0.6296], ["O", 0.3683, 0.6689, 0.9628], ["O", 0.8519, 0.4687, 0.6786], ["O", 0.5249, 0.85, 0.8569], ["O", 0.6289, 0.0895, 0.9118], ["Dy", 0.8475, 0.205, 0.9369], ["Dy", 0.125, 0.8443, 0.7437], ["Dy", 0.2829, 0.1061, 0.8636], ["O", 0.7368, 0.2356, 0.7995], ["O", 0.6406, 0.3908, 0.9134], ["O", 0.7038, 0.9017, 0.9626], ["O", 0.4265, 0.6349, 0.6749], ["N", 0.4199, 0.3141, 0.8028], ["N", 0.5163, 0.181, 0.8591], ["Dy", 0.1378, 0.1848, 0.7189], ["O", 0.4996, 0.2508, 0.7435], ["Dy", 0.9238, 0.3683, 0.6477], ["O", 0.774, 0.6415, 0.6289], ["Dy", 0.8949, 0.9112, 0.8091], ["Dy", 0.9416, 0.3936, 0.8231], ["Dy", 0.2874, 0.453, 0.8762], ["N", 0.0601, 0.6099, 0.797], ["N", 0.6983, 0.5402, 0.7519], ["O", 0.0963, 0.3111, 0.9601], ["O", 0.4192, 0.9336, 0.6247]]}, "definitions": "The barrier for holes is the channel's valence edge less the insulator's, and that for electrons is the insulator's conduction edge less the channel's. By our own rule, the glass's valence edge passes over one filled level for every 20 anions, which in oxides usually puts it 0.2 to 0.7 eV under the highest, and with nitrogen can put it further. Its conduction edge passes over up to as many empty levels that are spread over fewer than ten atoms.", "run_times": ["r²SCAN and HSE06 on the channel's crystal in our DFT code (4 atoms): 11 s on 16 vCPUs (Intel Xeon).", "melt, quench and vibrations of the glass with PET-MAD, 6 runs (97 atoms): 1,680 to 1,815 s each on 4 vCPUs (AMD EPYC).", "r²SCAN relaxation of the glass in our DFT code, 6 runs (97 atoms): 115 to 648 s each on 16 vCPUs (AMD EPYC, Intel Xeon).", "levels of the glass in our DFT code, once with HSE06 and twice with dielectric-dependent PBE0, 6 runs (97 atoms): 254 to 353 s each on 16 vCPUs (AMD EPYC).", "melt and quench of the insulator on the channel with PET-MAD, 10 runs (280 atoms): 1,324 to 10,022 s each on 16 vCPUs (AMD EPYC, Intel Xeon).", "r²SCAN relaxation of the stack in our DFT code, 10 runs (370 atoms): 465 to 1,111 s each on 16 vCPUs (AMD EPYC, Intel Xeon)."]}